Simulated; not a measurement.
{"formula": "Y5Pd2Bi", "space_group": "I4/mcm", "property": "optical response and colour of a metal", "method": {"name": "r²SCAN", "program": "dft", "known_error": "In our tests on 21 metals, its reflectance near 633 nm missed the measured one by 4 percentage points in the median, but by 19 to 28 in copper, TiN and AuAl₂, and in an earlier test by 38 in VN."}, "notes": ["The spectrum is that of independent particles, without local fields or spin–orbit coupling. The free electrons' damping isn't calculated, but taken as 0.1 eV. The transitions between bands are smeared by 0.1 eV, and their lifetimes, which would smooth peaks and dips, are left out.", "A reflectance is a flat surface's at normal incidence, and the colour is that of its mirror reflection in daylight. They and ε are means over polarisations. The film is free-standing and has that mean ε, and the sunlight is AM1.5G. The sphere is far smaller than the wavelength, and a value for a range is a mean over photon energy. The dip is the lowest clear local minimum from 390 to 750 nm, and its place is only rough.", "The lowest plasmon is taken as the first energy at which ε₁ rises through zero with an ε₂ under 2, or under 5 if that zero is sharp. The strongest peak of energy loss can lie far higher. Over 8 eV ε₁ often grazes zero, so the plasmon can be many eV wide, and another zero could have counted. Its energy hasn't been tested against measurement."], "structure": {"cell": {"a": 7.844, "c": 13.674}, "sites": [["Y", "4c", 0, 0, 0], ["Y", "16l", 0.1543, 0.6543, 0.1402], ["Pd", "8h", 0.3629, 0.8629, 0], ["Bi", "4a", 0, 0, 0.25]], "relaxed_in": "r²SCAN", "starting_structure": "a calculated one from the Materials Project"}, "values": {"unscreened_plasma_energy_of_free_electrons_eV": 1.9, "polarisation_of_plasmon_and_onset": "none, as they are those of the mean ε", "lowest_plasmon_eV": 12.79, "interband_onset_eV": null, "reflectance_percent": {"450 nm": 34, "550 nm": 43, "633 nm": 53, "650 nm": 54}, "permittivity_at_633_nm": {"ε1": -3.6, "ε2": 13}, "dip_in_reflectance": {"wavelength_nm": 460, "reflectance_percent": 34}, "interband_ε2": {"0.5 eV": 75, "0.75 eV": 47, "1 eV": 34, "1.25 eV": 27, "1.5 eV": 20, "2 eV": 12, "3 eV": 9.3, "5 eV": 7.8}, "plasmonic_quality_−ε1/ε2_at_633_nm": 0.28, "colour_CIELAB": {"L*": 72, "a*": 6, "b*": 12, "C*": 13}, "sunlight_absorbed_by_an_opaque_piece_percent": 47, "daylight_through_a_10_nm_film_percent": 42, "width_of_hyperbolic_range_eV": 0.0, "absorption_of_a_small_sphere_in_water_um2_per_um3": {"400 to 700 nm": 21, "700 to 1350 nm": 6.5}, "mean_interband_ε2_from_800_to_2500_nm": 37}, "ground_state": {"method": "r²SCAN", "program": "dft", "energy_above_hull_meV_per_atom": 4, "magnetic_order": "none"}, "notes_on_the_results": {"notes": ["The free electrons' plasma energy is 1.90 eV (1.9 across c and 2.0 along c). The mean ε₁ first rises through zero at 0.18 eV, but with an ε₂ of 157 that is too damped to count as a plasmon. The lowest zero that is sharp, or has little loss, is the plasmon at 12.79 eV.", "Up to 8 eV, the mean ε₂ of the transitions between bands has a local peak of 11 at 3.6 eV. It is already over 1 at 0.3 eV, the lowest energy that is looked at, so no onset is given. A clear window, in which it stays under 1 just above the plasmon, is looked for only where the plasmon lies under 5 eV.", "At 633 nm, depending on the polarisation, it reflects 51% across c and 56% along c, a contrast of 5 points.", "Between 0.5 and 5 eV, a small sphere of it in water absorbs with its most prominent peak at 2.39 eV, where its cross-section for each volume is 26 μm² per μm³ and ε is −2.0 + 8.1i for the polarisation that absorbs most. By 5 eV that cross-section has risen further, to 63. The sphere's plasmon needs ε₁ near −3.5 and a small ε₂.", "From 4.01 eV to 4.37 eV, ε₁ is negative for one polarisation and positive for another, and that is the widest of several such stretches. But to count as hyperbolic it has to be larger in size than ε₂ in both, and no such range is 0.05 eV wide. Within that stretch it comes nearest at 4.25 eV, where ε is −0.73 + 9.6i across c and 0.70 + 8.9i along c."]}, "run_times": {"this_property": ["r²SCAN single point with independent-particle optics (16 atoms, 144 k-points, 36-point k-mesh for the optics, 293 bands, k·p interpolation between the k-points): 3.0 min on 4 vCPUs (AMD EPYC)."]}}